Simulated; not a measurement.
{"what": "The passage of one Rh atom through graphene with a single C vacancy, at 4% biaxial tension.", "series": ["Metals through graphene with a single C vacancy, at 4% biaxial tension (the metal changes)", "Rh through graphene with a single C vacancy, under biaxial tension (the strain changes)"], "method": "Plane-wave PAW DFT in our DFT code, with a smooth cutoff about 450 eV, Gaussian smearing of 0.05 eV, a dipole correction and a search for lower electronic states at each minimum and top. Structures, and every value that names no other method, are from r²SCAN+rVV10 on a shifted 2×2 k-mesh, at its own lattice constant. The values of HSE06+rVV10, rev-vdW-DF2, RPBE are single points at those structures, and not their own minima or saddles. HSE06's rVV10 has our DFT code's own fitted damping. RPBE has no dispersion. Each value under energies includes the change that r²SCAN+rVV10 gave on a shifted 4×4 k-mesh. The periodic cell is neutral, with one guest, and the sheet free-standing, with no substrate, metal film or field. Energies are static, with no zero-point or thermal terms, and with collinear spin and no spin–orbit coupling.", "search": "The learned potential PET-MAD-S 1.6 proposed the structures: it dropped the atom on up to ten spots of each face (or of one, where they're alike) and put it at 16 random places in the sheet, all within 2.3 Å of the defect's middle, and relaxed 8 ways through, of which 1 had its minima relaxed in DFT. The minima and tops given here were then relaxed in r²SCAN+rVV10, with every atom free and the cell fixed, the tops by a climbing elastic band. The atom was also dropped into the widest channel in r²SCAN+rVV10 itself. The path is the lowest over all those hops, which may be joined through copies by symmetry. Hops that looked far lower than the highest weren't climbed. No path was tried on which the atom stays behind in place of one of the sheet's, so a lower route may exist.", "lab_check": "The barriers are unchecked, as we found no measured one for a metal's passage through a known opening. Against related measurements, mostly on supported sheets or bulk crystals, r²SCAN+rVV10 missed two of our marks. Taking a top under the free atom's energy plus 0.3 eV as passable, it gave 4 of 5 reported outcomes (3 of them inferred with DFT's help), but not the only one that was blocked, Au at bilayer silica. For K on graphene it gave a binding 46% (0.46 eV) stronger, and a height just over 7% lower, than those on graphite, against marks of 25% and 7%. It met our marks on 6 bond lengths in graphene's holes (1.2% off on average; 4 are EXAFS fits of N-doped carbon powders) and on adatoms' sites and magnetism (5 of 6 right, but not Co's site).", "known_errors": "The search can miss a lower path or minimum. A second one, with other random starts and twice the effort, moved 5 of 58 random cases' barriers by over 0.1 eV: one down by 0.4 eV (53%), and four up by 8 to 14%. Another learned potential led DFT to a barrier over 0.1 eV lower in 2 of 27 (by 4 to 5%), and to such a deeper minimum in 1 of 28 (by 7% of its binding). Cells about twice as large moved 10 barriers by 0.05 eV on average (1.5% of their mean, but 45% of the smallest), and their binding energies by up to 7%, though the cases that depend most on the k-mesh weren't among them. In 4 cases VASP, on the same structures, differed by up to 0.02 eV in the barrier (at most 8%) and up to 0.13 eV in the binding energy (29% of that one).", "definitions": "A minimum counts if the guest has pulled none of the sheet's atoms from its place and lies within 3.1 Å of the defect's axis, or else only where no other was found. A landing is the lowest such one that an atom dropped from that side relaxed into, which can lie within the sheet, or at which the proposed paths stopped at over 0.5 Å from the middle on that side, if the way from there has the same top. A barrier is the path's top over that landing, so it leaves out the energy to get away again afterwards. The binding energy is the free atom's and the empty sheet's, less that of the deepest minimum that counts, which needn't lie on the path. A height is over the sheet's middle plane, as that lies about the atom. The solid metal is fcc Rh.", "empty_sheet": {"cell": "C71", "unstrained_lattice_constant_A": 2.455, "faces_are_alike": true, "widest_straight_channel_radius_to_the_nuclei_A": 1.65, "buckling_A": 0.0, "cell_moment_muB": {"r²SCAN+rVV10": 2.0, "HSE06+rVV10": 2.0, "rev-vdW-DF2": 2.0, "RPBE": 2.0}, "work_function_of_the_upper_face_eV": 4.64, "about": "This is the lowest form that was found from starts near the plain cut. One whose atoms have hopped to other sites could be lower.", "largest_move_as_the_opening_relaxed_A": 0.21}, "free_atom_moment_muB": {"r²SCAN+rVV10": 3.0, "HSE06+rVV10": 3.0, "rev-vdW-DF2": 3.0, "RPBE": 3.0}, "outcome": "In r²SCAN+rVV10 the opening holds the atom 7.1 eV more tightly than the perfect sheet does, so getting away costs more than passing.", "energies": {"barrier_from_above_eV": {"r²SCAN+rVV10": 2.01, "HSE06+rVV10": 2.12, "rev-vdW-DF2": 1.99, "RPBE": 2.24}, "binding_energy_eV": {"r²SCAN+rVV10": 8.91, "HSE06+rVV10": 8.83, "rev-vdW-DF2": 9.37, "RPBE": 8.32}, "top_over_the_free_atom_eV": {"r²SCAN+rVV10": -6.9, "HSE06+rVV10": -6.71, "rev-vdW-DF2": -7.38, "RPBE": -6.09}, "deepest_minimum_over_the_solid_metal_eV": {"r²SCAN+rVV10": -3.13}, "top_over_the_solid_metal_eV": {"r²SCAN+rVV10": -1.12}, "deepest_minimum_over_an_adatom_on_the_perfect_sheet_eV": {"r²SCAN+rVV10": -7.09, "HSE06+rVV10": -7.15, "rev-vdW-DF2": -7.2, "RPBE": -7.0}, "top_over_an_adatom_on_the_perfect_sheet_eV": {"r²SCAN+rVV10": -5.09, "HSE06+rVV10": -5.03, "rev-vdW-DF2": -5.2, "RPBE": -4.77}}, "agreement": {"barrier_from_above": "The 4 functionals span 0.25 eV (12% of r²SCAN+rVV10's value), and agree on the sign.", "binding_energy": "The 4 functionals span 1.05 eV (12% of r²SCAN+rVV10's value), and agree on the sign.", "top_over_the_free_atom": "The 4 functionals span 1.29 eV (19% of r²SCAN+rVV10's value), and agree on the sign."}, "rates": {"about": "log₁₀ of the passages a second of an atom at the upper landing, by Arrhenius's law with an assumed, and not calculated, attempt frequency of 10¹³ per second. It leaves out getting away on the far side, and the atom's leaving by easier ways.", "at_100_C": {"r²SCAN+rVV10": -14.1, "HSE06+rVV10": -15.6, "rev-vdW-DF2": -13.9, "RPBE": -17.3, "spread_in_decades": 3.4}, "at_400_C": {"r²SCAN+rVV10": -2.0, "HSE06+rVV10": -2.9, "rev-vdW-DF2": -1.9, "RPBE": -3.8, "spread_in_decades": 1.9}}, "landing_from_above": {"height_A": 0.98, "nearest_neighbours_A": {"C": [1.89, 1.89, 1.89]}, "guest_hirshfeld_moment_muB": 0.28, "guest_bader_charge_e": 0.48, "largest_move_of_a_sheet_atom_A": 0.2, "cell_moment_muB": {"r²SCAN+rVV10": 1.0, "HSE06+rVV10": 1.0, "rev-vdW-DF2": 0.99, "RPBE": 1.0}, "work_function_of_the_upper_face_eV": 4.31}, "top_of_the_path": {"height_A": -0.0, "nearest_neighbours_A": {"C": [1.8, 1.8, 1.8]}, "guest_hirshfeld_moment_muB": 0.04, "guest_bader_charge_e": 0.33, "largest_move_of_a_sheet_atom_A": 0.17, "cell_moment_muB": {"r²SCAN+rVV10": 0.0, "HSE06+rVV10": 1.0, "rev-vdW-DF2": 0.0, "RPBE": 0.0}, "about_the_moments": "On the finer k-mesh r²SCAN+rVV10 gives the cell 0.67 μB, so these moments, and the splitting of any levels, come partly from the coarser one.", "work_function_of_the_upper_face_eV": 4.83, "energy_of_bending_the_sheet_alone_eV": 0.58}, "path": {"about": "From above to below, in r²SCAN+rVV10, without the finer mesh. Energies count from the landing from above, and the images' include the smearing's entropy.", "steps": [{"minimum_eV": 0.0, "height_A": 0.98, "nearest_neighbours_A": {"C": [1.89, 1.89, 1.89]}}, {"hop": "climbed", "top_eV": 2.03, "images_height_A": [0.98, 0.74, -0.0, -0.7, -0.98], "images_eV": [0.0, 0.29, 2.03, 0.35, 0.0], "images_cell_moment_muB": [1.0, 1.0, 1.0, 1.0, 1.0]}, {"minimum_eV": 0.0, "height_A": -0.98, "nearest_neighbours_A": {"C": [1.89, 1.89, 1.89]}}], "crosses_this_far_from_the_axis_A": 0.0}, "structures": {"about": "Cartesian positions in Å, from r²SCAN+rVV10, of the guest and of 24 of the sheet's atoms about its way.", "cell": [[15.318, 0.0, 0.0], [-7.659, 13.265, 0.0], [0.0, 0.0, 14.0]], "empty": ["C 1.42 -0.82 0.00", "C -1.27 2.25 0.00", "C 0.03 1.68 0.00", "C -1.28 3.72 0.00", "C 1.29 -2.23 0.00", "C 2.57 -2.97 0.00", "C 2.57 0.00 0.00", "C 3.85 -0.74 0.00", "C 1.30 2.27 0.00", "C 2.57 1.50 0.00", "C 0.00 4.45 0.00", "C 1.30 3.74 0.00", "C 3.84 -2.22 0.00", "C 3.83 2.22 0.00", "C -3.86 -0.76 0.00", "C -3.85 -2.23 0.00", "C -2.59 -2.99 0.00", "C -2.58 -0.03 0.00", "C -1.44 -0.87 0.00", "C -3.82 2.20 0.00", "C -2.55 1.47 0.00", "C 0.00 -4.43 0.00", "C -1.32 -2.26 0.00", "C -0.01 -2.98 0.00"], "landing_from_above": ["Rh 0.00 0.00 1.08", "C 1.45 -0.83 0.19", "C -1.29 2.28 0.06", "C 0.00 1.67 0.19", "C -1.29 3.74 -0.01", "C 1.33 -2.26 0.06", "C 2.59 -2.99 -0.01", "C 2.62 -0.02 0.06", "C 3.88 -0.75 -0.01", "C 1.29 2.28 0.06", "C 2.57 1.49 0.05", "C 0.00 4.45 -0.01", "C 1.29 3.74 -0.01", "C 3.86 -2.23 -0.01", "C 3.83 2.21 0.00", "C -3.88 -0.75 -0.01", "C -3.86 -2.23 -0.01", "C -2.59 -2.99 -0.01", "C -2.62 -0.02 0.06", "C -1.45 -0.83 0.19", "C -3.83 2.21 0.00", "C -2.58 1.49 0.05", "C 0.00 -4.43 0.00", "C -1.33 -2.26 0.06", "C 0.00 -2.97 0.05"], "top_of_the_path": ["Rh 0.00 0.00 0.00", "C 1.56 -0.90 0.00", "C -1.32 2.33 0.00", "C 0.00 1.80 0.00", "C -1.30 3.77 0.00", "C 1.36 -2.31 0.00", "C 2.61 -3.02 0.00", "C 2.68 -0.02 0.00", "C 3.92 -0.76 0.00", "C 1.32 2.33 0.00", "C 2.59 1.50 0.00", "C 0.00 4.48 0.00", "C 1.30 3.77 0.00", "C 3.88 -2.24 0.00", "C 3.84 2.22 0.00", "C -3.92 -0.76 0.00", "C -3.88 -2.24 0.00", "C -2.61 -3.02 0.00", "C -2.68 -0.02 0.00", "C -1.56 -0.90 0.00", "C -3.84 2.22 0.00", "C -2.59 1.50 0.00", "C 0.00 -4.44 0.00", "C -1.36 -2.31 0.00", "C 0.00 -2.99 0.00"]}, "run_times": ["relaxation with r²SCAN+rVV10 in our DFT code (2 atoms): 4 s on 8 vCPUs (AMD EPYC).", "starting structures, relaxed by the learned potential PET-MAD-S 1.6 (71 atoms): 55 s on 4 vCPUs (AMD EPYC).", "r²SCAN+rVV10 relaxations in our DFT code, with searches for lower electronic states, 17 runs (71 to 72 atoms): 135 to 329 s each on 16 vCPUs (AMD EPYC, Intel Xeon).", "a search for resting places and paths, by the learned potential PET-MAD-S 1.6 (72 atoms): 246 s on 8 vCPUs (Intel Xeon).", "r²SCAN+rVV10 climbing elastic band in our DFT code, with a search for lower electronic states at its top (72 atoms): 939 s on 16 vCPUs (AMD EPYC).", "single points in our DFT code, with searches for lower electronic states, by r²SCAN+rVV10, rev-vdW-DF2, RPBE, 4 runs (1 to 72 atoms): 60 to 856 s each on 16 vCPUs (AMD EPYC).", "HSE06+rVV10 single point in our DFT code, started from r²SCAN+rVV10's, with searches for lower electronic states, 4 runs (1 to 72 atoms): 14 to 37 s each on one H200.", "single points in our DFT code, with searches for lower electronic states, by r²SCAN+rVV10 (71 atoms): 212 s on 16 vCPUs (AMD EPYC).", "r²SCAN+rVV10 relaxation of the solid metal in our DFT code (1 atoms): 10 s on 8 vCPUs (AMD EPYC)."]}